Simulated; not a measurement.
{"formula": "Au2AgSn", "space_group": "Pmmn", "property": "relaxed structure and formation energy", "method": {"name": "r²SCAN", "program": "dft", "known_error": "On alloys and other crystals with few anions or none in our tests, it missed measured formation enthalpies by 0.05 eV per atom and volumes by 1.5% on average. Its competing phases and elements may have used any of our builds. Put on one zero, their energies agreed within 0.13 meV per atom in nine of ten, but about one magnetic run in fifty ended in another state."}, "notes": ["A learned potential took the relaxation's first steps, and DFT finished it. No distortion of lower symmetry was looked for, except any that an order of spins or orbitals brings, so the crystal may be unstable against one.", "The values with spin–orbit coupling rest on a further run, with no atom moved. All the others leave it out.", "The hull is built from a list of measured and predicted phases of these elements, in the same method. Most of those were relaxed by a learned potential and then loosely by DFT, which in a few left the potential's cell as it was.", "In our tests the cohesive energies of 22 transition metals missed by 0.4 eV per atom on average, and a compound carries its elements' errors in proportion.", "The states at the Fermi level are averaged over about 0.1 eV.", "The formation energy is relative to fcc Au, fcc Ag and grey Sn.", "Our list of phases has no other structure of this formula, so none was compared.", "r²SCAN puts grey tin, the reference for Sn, about 0.1 eV per atom too far below white tin, the metal (against the real difference in Mehl et al., arXiv:2010.07168). So a metal's formation energy can be about 0.1 eV too high for each Sn atom, as our fit to measured intermetallics also finds, with a wide scatter. That changes its energy above the hull only where elemental Sn is a competing phase."], "structure": {"origin_choice": 2, "cell": {"a": 4.912, "b": 6.004, "c": 5.164}, "sites": [["Au", "4e", 0.25, 0.0006, 0.1892], ["Ag", "2a", 0.25, 0.25, 0.6993], ["Sn", "2b", 0.25, 0.75, 0.6871]], "relaxed_in": "r²SCAN", "before_relaxation": {"source": "a calculated one from the Alexandria database", "space_group": "Pmmn", "origin_choice": 2, "cell": {"a": 4.817, "b": 6.268, "c": 5.185}, "sites": [["Au", "4e", 0.25, 0.0015, 0.1789], ["Ag", "2a", 0.25, 0.25, 0.6876], ["Sn", "2b", 0.25, 0.75, 0.6809]]}}, "values": {"formation_energy_eV_per_atom": -0.043, "energy_above_hull_meV_per_atom": 62, "cohesive_energy_eV_per_atom": 3.29, "band_gap_eV": 0.0, "states_at_fermi_level_per_eV_per_atom": 0.26, "unenhanced_sommerfeld_coefficient_mJ_per_K2_per_mol_of_atoms": 0.61, "density_g_per_cm3": 13.53, "volume_Å3_per_atom": 19.04, "magnetic_order": "none", "formation_energy_with_spin_orbit_eV_per_atom": -0.033, "band_gap_with_spin_orbit_eV": 0.0, "states_at_fermi_level_with_spin_orbit_per_eV_per_atom": 0.27, "dimensions_of_bonding": 3, "is_polar": false, "nearest_neighbours_Å": {"Au–Ag": 2.94, "Au–Sn": 2.95}, "neighbours": {"Au": "4 Ag (3 at 2.94 and 1 at 3.03 Å), 4 Sn (2 at 2.95, 1 at 2.98 and 1 at 3.00 Å) and 4 Au (1 at 3.00, 1 at 3.01 and 2 at 3.14 Å) [anticuboctahedron]", "Ag": "8 Au (6 at 2.94 and 2 at 3.03 Å) and 4 Sn (2 at 3.00 and 2 at 3.16 Å) [anticuboctahedron]", "Sn": "8 Au (4 at 2.95, 2 at 2.98 and 2 at 3.00 Å) and 4 Ag (2 at 3.00 and 2 at 3.16 Å) [anticuboctahedron]"}, "lowest_mixture_of_other_formulas": [{"formula": "AgAu", "space_group": "P4/mmm", "share_of_atoms": 0.5, "formation_energy_eV_per_atom": -0.079, "structure_is_by_analogy": true}, {"formula": "AuSn", "space_group": "P6_3/mmc", "share_of_atoms": 0.5, "formation_energy_eV_per_atom": -0.13, "structure_is_from": "the Materials Project"}], "energy_above_that_mixture_meV_per_atom": 62}, "notes_on_the_results": {"notes": ["No lower state came from starting with parallel spins."]}, "run_times": {"relaxation_and_ground_state": ["The learned potential PET-MAD, first guess at the structure, which DFT may not use (8 atoms): 11 s on 4 vCPUs (AMD EPYC).", "r²SCAN single point, 5 runs (8 atoms): from 8 s (200 k-points, light settings) to 14 s (588 k-points) on 4 vCPUs (AMD EPYC), summing to 57 s.", "r²SCAN relaxation, 2 runs (8 atoms): 11 s (240 k-points, 5 steps) and 14 s (588 k-points, 7 steps) on 16 vCPUs (AMD EPYC).", "r²SCAN single point with band energies (8 atoms, 300 k-points, bands at 255 k-points): 8 s on 16 vCPUs (AMD EPYC).", "r²SCAN single point with density of states (8 atoms, 128 k-points, 1,024-point k-mesh for the density of states): 20 s on 4 vCPUs (AMD EPYC).", "r²SCAN+SOC single point with density of states (8 atoms, 128 k-points, 1,024-point k-mesh for the density of states): 24 s on 16 vCPUs (AMD EPYC).", "Together these used 21 vCPU-minutes."]}}